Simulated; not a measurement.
{"formula": "LaCu3Se3", "space_group": "R-3", "property": "relaxed structure and formation energy", "method": {"name": "r²SCAN", "program": "dft", "known_error": "On compounds other than oxides and halides in our tests, it missed measured formation enthalpies by 0.06 eV per atom and volumes by 1.6% on average. Its competing phases and elements may have used one too. Put on one zero, their energies agreed within 0.13 meV per atom in nine of ten, but about one magnetic run in fifty ended in another state."}, "notes": ["A learned potential took the relaxation's first steps, and DFT finished it. No distortion of lower symmetry was looked for, except any that an order of spins or orbitals brings, so the crystal may be unstable against one.", "The hull is built from a list of measured and predicted phases of these elements, in the same method. Most of those were relaxed by a learned potential and then loosely by DFT, which in a few left the potential's cell as it was.", "In our tests the cohesive energies of 22 transition metals missed by 0.4 eV per atom on average, and a compound carries its elements' errors in proportion.", "The formation energy is relative to double hcp La, fcc Cu and trigonal Se.", "Our list of phases has no other structure of this formula, so none was compared.", "r²SCAN puts Cu's and Ag's filled d levels too high, so such a compound's gap is typically 0.6 to 1.1 eV too narrow, and can close."], "structure": {"cell": {"a": 7.06, "c": 20.625}, "sites": [["La", "6c", 0, 0, 0.1665], ["Cu", "18f", 0.0034, 0.3521, 0.6249], ["Se", "18f", 0.0011, 0.3233, 0.4123]], "relaxed_in": "r²SCAN", "before_relaxation": {"source": "a calculated one from the Alexandria database", "space_group": "R-3", "cell": {"a": 7.111, "c": 20.604}, "sites": [["La", "6c", 0, 0, 0.1665], ["Cu", "18f", 0.0039, 0.3534, 0.6242], ["Se", "18f", 0.0013, 0.3224, 0.4131]]}}, "values": {"formation_energy_eV_per_atom": -0.912, "energy_above_hull_meV_per_atom": 38, "cohesive_energy_eV_per_atom": 4.23, "band_gap_eV": 1.31, "gap_is_direct": false, "least_direct_gap_eV": 1.46, "density_g_per_cm3": 6.34, "volume_Å3_per_atom": 21.2, "magnetic_order": "none", "dimensions_of_bonding": 3, "is_polar": false, "nearest_neighbours_Å": {"Cu–Se": 2.43, "La–Se": 3.0}, "neighbours": {"La": "6 Se at 3.00 Å and 6 Cu (3 at 3.44 and 3 at 3.47 Å) [LaSe₆ octahedron, angles 87 to 94°]", "Cu": "4 Se (1 at 2.43, 2 at 2.49 and 1 at 2.51 Å), 3 Cu (2 at 2.86 and 1 at 3.05 Å) and 2 La at 3.44 and 3.47 Å [CuSe₄ tetrahedron, angles 104 to 115°]", "Se": "4 Cu (1 at 2.43, 2 at 2.49 and 1 at 2.51 Å) and 2 La at 3.00 Å"}, "lowest_mixture_of_other_formulas": [{"formula": "LaCuSe2", "space_group": "P2_1/c", "share_of_atoms": 0.571, "formation_energy_eV_per_atom": -1.544, "structure_is_from": "the Materials Project"}, {"formula": "Cu3Se2", "space_group": "P-42_1m", "share_of_atoms": 0.357, "formation_energy_eV_per_atom": -0.191, "structure_is_from": "the Materials Project"}, {"formula": "Cu", "share_of_atoms": 0.071}], "energy_above_that_mixture_meV_per_atom": 38}, "notes_on_the_results": {"notes": ["Through its 6 Se, La shares edges with 3 La and 6 Cu, and corners with 12 Cu. Through its 4 Se, Cu shares edges with 2 La and 3 Cu, and corners with 4 La and 6 Cu (Cu–Se–Cu 106 to 118°).", "The relaxed crystal is itself among the listed phases, one built by analogy with a form of TbCu₃Se₃.", "No moments survive from a start with parallel spins.", "The band gap is indirect, from Γ to the zone-boundary point k = (0.5, 0, 0.5). The least direct gap lies at Γ. Here k is in the reciprocal axes of the conventional cell."]}, "run_times": {"relaxation_and_ground_state": ["The learned potential PET-MAD, first guess at the structure, which DFT may not use (14 atoms): 14 s on 4 vCPUs (AMD EPYC).", "r²SCAN single point, 2 runs (14 atoms): 18 s (50 k-points, spin-polarised) and 26 s (162 k-points) on 4 vCPUs (AMD EPYC).", "r²SCAN relaxation (14 atoms, 50 k-points, 5 steps): 8 s on 16 vCPUs (AMD EPYC).", "r²SCAN single point with band energies, 2 runs (14 atoms, 50 k-points): 10 s (bands at 16 k-points) and 22 s (bands at 37 k-points) on 4 vCPUs (AMD EPYC).", "Together these used 8.1 vCPU-minutes."]}}